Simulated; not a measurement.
{"formula": "La2MgIrO6", "space_group": "R-3", "property": "magnetic ordering temperature, exchange couplings and magnons", "method": {"name": "r²SCAN linear response, with a classical Monte Carlo", "program": "The DFT code and UppASD 6.0.2"}, "notes": ["These values belong to the calculated collinear order, which may well not be the real one, and another order would have others.", "The spins are turned slightly, with all the electrons free to relax, and the energy is mapped on E = −Σ J e·e over pairs of unit vectors, so a positive J favours parallel spins.", "The Curie–Weiss temperature is much rougher than an ordering temperature, and can have the wrong sign where couplings compete.", "A coupling's neighbours are the number of such pairs that an atom of its first site has, on average.", "The values leave out spin–orbit coupling.", "The remaining notes are on the crystal's structure and ground state.", "Without a U, r²SCAN can turn an insulating oxide or halide with moments into a metal.", "The magnetic orders were compared without spin–orbit coupling, which is strong on Ir, and can change which is lowest.", "r²SCAN can give a metal moments that are too large, or that the real one lacks, and can choose the wrong order."], "caution": "Some of these results are doubtful; see the notes after them.", "structure": {"cell": {"a": 5.669, "c": 13.288}, "sites": [["La", "6c", 0, 0, 0.2511], ["Mg", "3a", 0, 0, 0], ["Ir", "3b", 0, 0, 0.5], ["O", "18f", 0.0019, 0.4247, 0.2489]], "relaxed_in": "r²SCAN", "starting_structure": "a calculated one from the Alexandria database"}, "values": {"curie_temperature_K": 40, "mean_field_temperature_K": 52, "curie_weiss_temperature_K": 52, "model_keeps_the_order": true, "magnon_bandwidth_meV": 44, "spin_wave_stiffness_meV_Å2": 126, "exchange_stiffness_pJ_per_m": 0.41, "mean_spins_with_what_they_induce_μB": {"Ir": 1.0}, "chief_couplings": [{"pair": "Ir–Ir", "distance_Å": 5.51, "neighbours": 2, "J_meV": 2.11}, {"pair": "Ir–Ir", "distance_Å": 5.51, "neighbours": 4, "J_meV": 0.96}, {"pair": "Ir–Ir", "distance_Å": 5.67, "neighbours": 2, "J_meV": 1.73}, {"pair": "Ir–Ir", "distance_Å": 5.67, "neighbours": 2, "J_meV": 0.93}, {"pair": "Ir–Ir", "distance_Å": 5.67, "neighbours": 2, "J_meV": 0.31}, {"pair": "Ir–Ir", "distance_Å": 7.9, "neighbours": 2, "J_meV": 0.09}, {"pair": "Ir–Ir", "distance_Å": 7.9, "neighbours": 4, "J_meV": -0.06}, {"pair": "Ir–Ir", "distance_Å": 9.44, "neighbours": 2, "J_meV": -0.15}, {"pair": "Ir–Ir", "distance_Å": 9.44, "neighbours": 2, "J_meV": -0.05}, {"pair": "Ir–Ir", "distance_Å": 9.44, "neighbours": 2, "J_meV": 0.03}]}, "measured": ["Measured on La2MgIrO6 (P21/c): Curie-Weiss temperature -19 K (from the magnetic susceptibility, on a polycrystal)."], "ground_state": {"method": "r²SCAN", "program": "dft", "energy_above_hull_meV_per_atom": 7, "magnetic_order": "ferromagnetic", "kind_of_order_is_decided_in_this_method": false}, "notes_on_the_results": {"notes": ["An oxide or a halide without a gap is often a false metal, whose couplings can be far from the real crystal's.", "In this calculation it is a metal.", "All of one atom's couplings add up to: Ir +13.4 meV. The model fades them out between 12 and 24 Å, and each sum is of the faded ones, though the chief couplings are given whole. Pairs that the crystal's symmetry relates have different couplings in this order, which no Heisenberg model on a rigid lattice would give. One cause may be that the order strains the cell, so that the pairs' lengths differ from those listed by up to 0.07 Å. The couplings are therefore averaged for all but the magnons, and then add up to: Ir +13.4 meV.", "In the model this order is stable against every small turn, so no spiral, canting or other order lies lower.", "Moments this small change their size as they turn, which the model leaves out, so the temperatures may be wrong by a factor of two or more.", "The magnons are from linear spin-wave theory without anisotropy. Their stiffness is the geometric mean of three principal values that run from 110 to 150 meV Å². The higher magnons would be broadened by the electrons' spin flips. The model holds these small moments at a fixed size, so its magnons may be far off.", "The response is on a k-mesh of 729 points, with a smearing of 0.1 eV.", "A metal's distant couplings converge slowly. In our test on 142 metals of up to 16 atoms, by the force theorem, a k-mesh 1.5 times as fine, with the couplings faded out by 36 Å, changed the mean-field temperature by a median 1%. It changed those stiffnesses and magnon speeds that we would give as values by a median 3%, and one in ten by over 14%, and it reversed the order's stability against small turns in 9 of the metals.", "The remaining notes are on the crystal's structure and ground state.", "The gap with spin–orbit coupling isn't given, since it didn't pass our checks.", "The crystal lies 7 meV per atom above another structure of this formula, one from the Materials Project in space group P2_1/c.", "The magnetic order is undecided, since the lowest states are too close to rank with confidence.", "A distortion to a lower symmetry strains the crystal by up to 1.0% and shifts atoms by up to 0.05 Å, which is averaged out in the structure that is given."]}, "run_times": {"this_property": ["r²SCAN single point (10 atoms, 5×5×5 k-mesh, spin-polarised, light settings): 17 s on 4 vCPUs (AMD EPYC).", "r²SCAN single point with exchange couplings (10 atoms, 9×9×9 k-mesh, spin-polarised): 6.9 min on 8 vCPUs (Intel Xeon).", "UppASD, classical Heisenberg Monte Carlo temperature scan with the model's ground state and spin waves (1 spin and 232 couplings per cell, supercells of some thousands of spins): 3.8 min on 2 vCPUs (AMD EPYC).", "Together these used 64 vCPU-minutes."]}}